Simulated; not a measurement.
{"formula": "Ti2Nb3Mo4", "space_group": "P-3m1", "property": "orbital make-up of the electronic states", "method": {"name": "r²SCAN, with Löwdin's projections of the states", "program": "our DFT code", "known_error": "In our tests on 61 crystals, our DFT code and VASP agreed within 0.05 eV on a centre and 1 point on a share nine times in ten, but another choice of orbitals often changes a share by 10 to 60% of itself, and typically moves a centre by 0.1 eV, or by 0.3 for an early metal's d and 0.7 for a metal's p."}, "notes": ["Our DFT code projects the states on free atoms' orbitals, made orthogonal by Löwdin's method, and our own script averages over energy, so counts and shares are approximate.", "A shell's centre is the mean energy of the middle 80% of its filled states, over all its element's atoms, and its marks are the means around their 10% and 90% points. Its count includes its share of the bonds, so a formally empty shell has one too.", "Energies are from the Fermi level, and states are counted down to −17 eV. A shell may have gaps between its marks, so its centre is a mean and needn't be a level. Weight in a distant band can pull a mark far out, and the centre too.", "Densities of states are of both spins, and are converged to about 5%, except beside narrow peaks and in dips. Those at the Fermi level are averaged over about 0.1 eV, so beside a steep edge they take in its tail.", "The rest of the states lies in shells that aren't named, such as most elements' outer s, or in no orbital, as between the atoms. Most metals' empty p shells aren't projected on, so their neighbours' counts and shares take in part of that weight."], "values": {"filled_shells": {"Ti 3d": {"electrons_per_atom": 2.8, "centre_eV": -1.45, "lower_mark_eV": -3.2, "upper_mark_eV": -0.2}, "Nb 4d": {"electrons_per_atom": 4.3, "centre_eV": -1.96, "lower_mark_eV": -3.6, "upper_mark_eV": -0.4}, "Mo 4d": {"electrons_per_atom": 5.3, "centre_eV": -1.86, "lower_mark_eV": -3.5, "upper_mark_eV": -0.4}}, "states_at_the_fermi_level_per_eV_per_atom": 1.05, "mean_states_per_eV_per_atom_in_ranges_from_the_fermi_level": {"−1.5 to 0 eV": 1.33, "−0.3 to 0 eV": 1.15, "0 to 0.3 eV": 0.9, "0 to 1.5 eV": 0.55}, "shares_at_the_fermi_level_percent": {"Mo 4d": 39, "Ti 3d": 23, "Nb 4d": 23, "the rest": 15}, "states_at_the_fermi_level_per_eV_per_atom_of_its_element": {"Ti 3d": 1.1, "Nb 4d": 0.72, "Mo 4d": 0.91}}, "structure": {"cell": {"a": 4.557, "c": 8.233}, "sites": [["Ti", "2d", "1/3", "2/3", 0.2161], ["Nb", "1a", 0, 0, 0], ["Nb", "2d", "1/3", "2/3", 0.5695], ["Mo", "2c", 0, 0, 0.3368], ["Mo", "2d", "1/3", "2/3", 0.8907]], "relaxed_in": "r²SCAN", "starting_structure": "a calculated one from the Alexandria database"}, "ground_state": {"method": "r²SCAN", "program": "our DFT code", "energy_above_hull_meV_per_atom": 22, "magnetic_order": "none"}, "notes_on_the_results": {"notes": ["Within 1.5 eV of the Fermi level the density of states, per eV and atom and averaged over about 0.1 eV, is highest (1.81) at −0.60 eV. It stays above half of that from −2.12 to +0.18 eV, which reaches beyond those 1.5 eV. Within 1.5 eV of the Fermi level it is lowest (0.37) at +0.90 eV."]}, "run_times": {"this_property": ["Our DFT code, r²SCAN single point with density of states (9 atoms, 405 k-points, 2,312-point k-mesh for the density of states): 17 s on 16 vCPUs (AMD EPYC)."]}}